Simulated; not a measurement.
{"formula": "CaBi2MnO6", "space_group": "R3", "property": "magnetic ground state among collinear orders", "method": {"name": "r²SCAN+U (U = 1.7 eV on Mn)", "program": "dft", "known_error": "On oxides and halides with a U in our tests, it told rightly whether a magnet has a net moment or is an antiferromagnet in 158 of 184, missed measured ordered moments by 0.3 μB on average, and gave an order to 10 of 11 that really have none. Its competing phases and elements may have used one too. Put on one zero, their energies agreed within 0.13 meV per atom in nine of ten, but about one magnetic run in fifty ended in another state."}, "notes": ["The moments are spins alone, and a site's is that within a sphere whose radius is about 0.4 of its atom's shortest bond.", "A label such as O1 counts that element's sites, in the structure's order.", "The values with spin–orbit coupling rest on a further run, with no atom moved and the spins started along c. All the others leave it out.", "In our tests on oxides, the gap in r²SCAN with a U missed measured ones by 0.5 eV on average, and was about as often too wide as too narrow.", "With spin–orbit coupling a gap in r²SCAN+U is usually too narrow, so it needn't be nearer the real one than the gap without."], "caution": "Some of these results are doubtful; see the notes after them.", "values": {"magnetic_order": "antiferromagnetic", "kind_of_order_is_decided_in_this_method": true, "net_moment_μB_per_formula_unit": 0.0, "site_moments_μB": {"Mn": [2.63, -2.63], "O1": [0.03, -0.03]}, "with_spin_orbit": {"sizes_of_spin_moments_μB": {"Mn": 2.63}}, "without_it_on_the_same_k_points": {"sizes_of_spin_moments_μB": {"Mn": 2.63}}, "list_of_orders": [{"order": "the ground state's order (spins opposed in 2/3 of the Mn–Mn pairs at 5.72 Å and 2/3 at 5.78 Å)", "energy_meV_per_magnetic_atom": -2.3}, {"order": "spins opposed in 2/3 of the Mn–Mn pairs at 5.72 Å and 1/3 at 5.78 Å", "energy_meV_per_magnetic_atom": -1.3}, {"order": "spins opposed in none of the Mn–Mn pairs at 5.72 Å and all at 5.78 Å", "energy_meV_per_magnetic_atom": -1.1}, {"order": "parallel spins", "energy_meV_per_magnetic_atom": 0}]}, "structure": {"cell": {"a": 5.716, "c": 14.227}, "sites": [["Ca", "3a", 0, 0, 0], ["Bi", "3a", 0, 0, 0.2208], ["Bi", "3a", 0, 0, 0.7238], ["Mn", "3a", 0, 0, 0.5131], ["O", "9b", 0.0482, 0.77, 0.5992], ["O", "9b", 0.0914, 0.3421, 0.1113]], "relaxed_in": "r²SCAN+U (U = 1.7 eV on Mn)", "starting_structure": "a calculated one from the Alexandria database"}, "ground_state": {"method": "r²SCAN+U", "program": "dft", "energy_above_hull_meV_per_atom": 68}, "notes_on_the_results": {"notes": ["By their coarse meshes of k-points, the list's energies can be several meV off.", "Spins are opposed in 2/3 of the Mn–Mn pairs at 5.72 Å and in 2/3 at 5.78 Å. The spins form alternating (012) layers, 4.1 Å apart.", "This is the lowest state found from five collinear starts. The list's distances and energies, per Mn, are from rougher runs with fewer k-points, on the structure relaxed from parallel spins. With the full k-points, and relaxed only where that promised a gain, this state lies 2.3 meV per Mn below parallel spins. Relaxing this order promised next to no gain, so its structure is the one to which the parallel start relaxed. The list leaves out the state without moments, which lies at +3175."]}}